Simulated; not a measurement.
{"material": "amorphous SiO₂/largely crystalline HfO₂ with an oxide layer of 75% Mo and 25% Ta", "family": "dipole layers between amorphous silica and largely crystalline hafnia", "design": {"dopant": "Ta", "codopant": "Mo", "share": 75}, "added_cations_1e14_per_cm2": {"Mo": 5.44, "Ta": 1.81}, "method": "Learned potentials made this structure. NEP89 quenched the two films, and PET-MAD relaxed them, and then, with every mass set to 25 u, melted the middle of the stack at 5000 K, held it at 3200 K for 4.5 ps, cooled it to 1400 K in 9 ps and then to 100 K, and relaxed it. r²SCAN at 500 eV (PAW, Γ point, dipole correction) then relaxed it for up to 12 steps, towards 0.12 eV/Å. Atoms tagged 0 stayed where the potentials put them, and those tagged 2 moved as one body. The undoped stacks' and crystalline oxides' values were calculated beforehand in the DFT code, with the same PAW files. A threshold shift is the vacuum step of a blank, which is the same stack with a layer of HfO₂, less this stack's.", "check_against_measurements": "This method missed its check: for six elements, differences between mean shifts were 0.32 V off, where 0.25 was allowed and predicting no change gives 0.44. That supports a large change's direction, and not its size. The other quantities are unchecked. No measured shift was compared for Mo.", "limits": "There is no silicon channel, gate metal or fixed charge, and the layer was put at the interface by hand. The potentials have no explicit long-range electrostatics. PET-MAD's energies favour large dipoles more than r²SCAN's do, so it probably exaggerates differences between layers. The slab's free faces can set its gap. The melt's height is fixed by an assumed volume for each oxide, which the added thickness mostly repeats.", "note": "This is one small glass. Its step scatters from glass to glass by 0.6 to 1.2 V, depending on the layer, so only the mean of many is a prediction. A state's shares are as the DFT code divides it among the atoms, and another division would give other shares.", "zero_of_the_shifts": "The blank only adds HfO₂ to HfO₂, which should shift nothing, yet its vacuum step lies 0.26 ± 0.05 V from that of the stack with no layer, for an unknown cause. So the zero of these shifts is unsure by about that much, and those from the blank were mostly more negative than the measured ones.", "threshold_shift_of_all_cells_V": {"mean": -0.42, "standard_error": 0.08, "cells": 127, "mean_from_the_stack_with_no_layer": -0.156}, "r2SCAN": {"vacuum_step_hafnia_less_silica_eV": -1.366, "slab_gap_eV": 2.568, "highest_filled_state_shares": {"Si": 0.0, "O": 0.95, "Hf": 0.05, "Mo": 0.0, "Ta": 0.0}, "lowest_empty_state_shares": {"Si": 0.02, "O": 0.37, "Hf": 0.0, "Mo": 0.6, "Ta": 0.01}, "threshold_shift_V": 0.125, "largest_force_left_eV_per_angstrom": 0.108, "dopants": {"Mo": {"effective_coordination_number": 4.1, "oxygen_bond_angstrom": 1.813, "share_of_its_oxygens_on_Si": 0.12, "share_of_its_oxygens_on_Hf": 0.5}, "Ta": {"effective_coordination_number": 5.17, "oxygen_bond_angstrom": 1.944, "share_of_its_oxygens_on_Si": 0.18, "share_of_its_oxygens_on_Hf": 0.55}}, "Si_O_Si_bridges": 45, "oxygens_on_one_Si": 6, "O_O_bonds": 0}, "structure_from_the_learned_potentials": {"cell_angstrom": [10.5, 10.5, 31.0], "elements": "Si Si O O O O Si Si O Si Si Si O O Si O O O O O Si Si Si O Si Si O O Si Si O Si O O O O O Si Si O O O O O O O O O O O Si O Si O O O Si O O O Si O O O O O O O O Si Si O O O O O Hf Hf Hf O O O Hf O O O O O Hf O Hf O Hf O O O O Hf O O Hf O Hf Hf Hf O O Hf Hf O Hf O O O O O Hf O O O O O Hf Hf Hf O Hf O Hf O O O O O O Hf O O O O O Hf O Hf Mo O O O Mo O O O O O Ta Mo Mo O O O O O Ta O O O O O O Mo Mo O O O O", "tags": "1110111010001000001010101001111100010000111001100100101001011110011001011121111112121222212121211222122211121122221211122121211222111122222211211111111111111111111111111111111", "positions_angstrom": [[1.5, 1.739, 11.266], [7.998, 1.136, 9.35], [1.78, 5.698, 9.741], [2.651, 1.291, 7.424], [5.946, 4.598, 10.91], [8.278, 9.197, 12.286], [4.546, 9.227, 12.467], [8.625, 1.405, 6.314], [6.932, 6.93, 12.679], [2.862, 2.906, 7.354], [1.826, 6.92, 8.707], [10.411, 3.842, 6.264], [4.573, 7.954, 13.487], [6.499, 3.457, 7.587], [7.624, 4.631, 7.631], [4.256, 3.054, 6.432], [7.015, 5.874, 6.808], [8.949, 10.359, 5.892], [5.776, 8.94, 11.458], [7.37, 8.236, 5.766], [8.27, 0.282, 11.959], [3.783, 0.12, 7.461], [2.428, 4.271, 10.087], [3.461, 9.398, 6.43], [7.177, 8.169, 11.697], [7.291, 8.768, 8.972], [8.755, 1.414, 7.957], [4.758, 0.184, 13.219], [5.676, 1.496, 12.841], [7.366, 3.976, 10.458], [0.87, 0.623, 19.928], [4.8, 4.3, 12.017], [2.096, 7.242, 5.561], [6.136, 8.044, 8.082], [7.091, 1.838, 5.828], [2.156, 2.138, 12.782], [9.135, 4.276, 7.177], [0.604, 6.722, 6.048], [6.324, 7.329, 6.618], [3.176, 3.6, 8.812], [0.162, 1.231, 12.019], [8.51, 2.106, 15.53], [7.268, 2.488, 9.827], [7.843, 4.937, 9.195], [9.776, 2.42, 5.682], [7.653, 7.808, 10.212], [1.705, 8.368, 9.517], [1.421, 3.504, 6.847], [3.222, 7.095, 7.884], [5.028, 5.277, 13.317], [3.409, 7.758, 6.405], [8.639, 8.682, 8.013], [5.665, 6.738, 13.711], [4.869, 7.239, 5.897], [3.239, 9.203, 11.519], [10.0, 7.893, 5.783], [8.78, 8.806, 6.364], [1.962, 0.554, 10.297], [7.026, 10.352, 9.22], [4.765, 2.687, 12.249], [0.673, 1.849, 13.445], [5.356, 3.861, 16.953], [1.329, 3.143, 10.483], [5.224, 0.85, 7.237], [3.758, 9.966, 8.922], [10.202, 3.144, 13.756], [3.388, 4.62, 11.329], [0.204, 5.249, 5.427], [0.657, 6.54, 7.665], [2.652, 9.598, 10.055], [5.748, 2.313, 6.715], [8.964, 0.623, 10.536], [8.435, 2.183, 18.183], [3.624, 9.485, 21.53], [7.833, 2.485, 25.567], [6.187, 4.353, 19.576], [4.845, 4.419, 21.289], [9.872, 0.58, 21.472], [2.229, 6.018, 20.243], [6.736, 6.272, 17.899], [1.489, 6.277, 17.952], [2.583, 5.99, 25.561], [10.041, 7.77, 21.435], [10.275, 2.488, 25.51], [8.152, 3.734, 11.926], [7.835, 5.984, 25.562], [2.577, 9.489, 25.565], [10.229, 7.74, 23.553], [8.98, 7.737, 25.14], [9.138, 5.238, 18.937], [6.393, 9.485, 24.04], [8.932, 6.113, 21.669], [8.981, 0.734, 25.142], [0.91, 5.953, 21.92], [7.506, 4.232, 23.75], [0.997, 2.378, 18.33], [6.216, 7.728, 20.066], [3.727, 0.736, 25.14], [4.979, 0.735, 23.555], [7.508, 0.732, 23.754], [2.183, 9.405, 20.081], [4.98, 7.734, 23.553], [3.727, 7.738, 25.137], [3.729, 4.237, 25.142], [7.471, 2.534, 20.052], [5.74, 2.548, 21.626], [2.988, 3.731, 21.064], [1.144, 5.99, 24.034], [7.468, 9.421, 20.196], [6.16, 5.967, 21.843], [6.393, 5.984, 24.039], [7.507, 7.736, 23.752], [4.979, 4.235, 23.557], [10.23, 0.736, 23.554], [1.784, 8.967, 17.936], [10.276, 5.989, 25.507], [7.517, 6.068, 20.166], [9.646, 2.407, 20.289], [9.17, 10.41, 19.387], [2.257, 7.74, 23.746], [2.258, 0.739, 23.748], [6.123, 9.483, 21.89], [6.392, 2.482, 24.04], [7.406, 7.829, 16.544], [1.141, 9.489, 24.035], [0.882, 9.536, 21.876], [4.893, 0.641, 21.417], [10.271, 9.489, 25.509], [1.144, 2.488, 24.037], [2.582, 2.489, 25.566], [3.55, 10.424, 18.705], [3.444, 7.721, 19.711], [8.819, 9.347, 21.786], [5.289, 0.994, 16.794], [5.018, 9.485, 25.507], [8.98, 4.233, 25.137], [5.024, 2.485, 25.514], [5.026, 5.989, 25.513], [7.828, 9.485, 25.573], [2.258, 4.238, 23.75], [3.622, 6.106, 21.722], [10.007, 4.357, 21.439], [10.23, 4.234, 23.552], [4.752, 7.763, 21.405], [5.084, 10.216, 17.854], [6.274, 6.953, 15.195], [7.818, 0.985, 21.201], [1.0, 7.711, 20.084], [9.99, 1.317, 18.461], [6.583, 2.392, 13.889], [8.677, 7.772, 19.798], [3.195, 1.345, 20.625], [5.944, 0.45, 19.588], [9.274, 7.05, 16.773], [1.752, 2.536, 20.253], [5.178, 5.228, 17.904], [10.223, 5.754, 17.606], [10.319, 4.484, 16.522], [0.81, 2.454, 21.948], [4.004, 6.252, 16.977], [6.769, 9.202, 17.905], [10.135, 0.339, 16.97], [9.218, 0.451, 15.224], [4.272, 8.837, 16.813], [1.979, 7.749, 15.524], [3.913, 5.073, 19.284], [8.038, 4.05, 21.112], [6.763, 0.884, 11.82], [0.545, 0.75, 14.617], [8.293, 3.219, 13.794], [2.704, 7.77, 17.029], [8.031, 4.663, 14.572], [8.709, 0.912, 13.383], [0.915, 4.384, 19.912], [8.187, 9.395, 15.481]]}, "structure_after_r2SCAN": {"cell_angstrom": [10.5, 10.5, 31.0], "elements": "Si Si O O O O Si Si O Si Si Si O O Si O O O O O Si Si Si O Si Si O O Si Si O Si O O O O O Si Si O O O O O O O O O O O Si O Si O O O Si O O O Si O O O O O O O O Si Si O O O O O Hf Hf Hf O O O Hf O O O O O Hf O Hf O Hf O O O O Hf O O Hf O Hf Hf Hf O O Hf Hf O Hf O O O O O Hf O O O O O Hf Hf Hf O Hf O Hf O O O O O O Hf O O O O O Hf O Hf Mo O O O Mo O O O O O Ta Mo Mo O O O O O Ta O O O O O O Mo Mo O O O O", "tags": "1110111010001000001010101001111100010000111001100100101001011110011001011121111112121222212121211222122211121122221211122121211222111122222211211111111111111111111111111111111", "positions_angstrom": [[1.517, 1.718, 11.353], [7.992, 1.142, 9.354], [1.784, 5.684, 9.729], [2.651, 1.291, 7.424], [5.993, 4.62, 10.957], [8.299, 9.217, 12.28], [4.552, 9.244, 12.487], [8.625, 1.405, 6.314], [6.941, 6.985, 12.76], [2.862, 2.906, 7.354], [1.826, 6.92, 8.707], [10.411, 3.842, 6.264], [4.567, 7.985, 13.519], [6.499, 3.457, 7.587], [7.624, 4.631, 7.631], [4.256, 3.054, 6.432], [7.015, 5.874, 6.808], [8.949, 10.359, 5.892], [5.79, 8.959, 11.495], [7.37, 8.236, 5.766], [8.281, 0.31, 11.988], [3.783, 0.12, 7.461], [2.454, 4.272, 10.105], [3.461, 9.398, 6.43], [7.188, 8.185, 11.724], [7.291, 8.768, 8.972], [8.755, 1.414, 7.957], [4.762, 0.209, 13.224], [5.674, 1.526, 12.844], [7.387, 3.972, 10.469], [0.413, 0.884, 20.113], [4.826, 4.336, 12.042], [2.096, 7.242, 5.561], [6.136, 8.044, 8.082], [7.091, 1.838, 5.828], [2.142, 2.076, 12.888], [9.135, 4.276, 7.177], [0.604, 6.722, 6.048], [6.324, 7.329, 6.618], [3.176, 3.6, 8.812], [0.157, 1.2, 12.08], [8.428, 2.146, 15.558], [7.253, 2.492, 9.825], [7.843, 4.937, 9.195], [9.776, 2.42, 5.682], [7.63, 7.813, 10.227], [1.71, 8.368, 9.521], [1.421, 3.504, 6.847], [3.222, 7.095, 7.884], [5.044, 5.312, 13.349], [3.409, 7.758, 6.405], [8.639, 8.682, 8.013], [5.664, 6.78, 13.776], [4.869, 7.239, 5.897], [3.261, 9.19, 11.52], [10.0, 7.893, 5.783], [8.78, 8.806, 6.364], [1.98, 0.549, 10.362], [7.026, 10.352, 9.22], [4.758, 2.715, 12.246], [0.647, 1.794, 13.532], [4.936, 3.975, 17.262], [1.393, 3.134, 10.578], [5.224, 0.85, 7.237], [3.758, 9.966, 8.922], [10.198, 3.112, 13.825], [3.432, 4.667, 11.318], [0.204, 5.249, 5.427], [0.657, 6.54, 7.665], [2.662, 9.596, 10.065], [5.748, 2.313, 6.715], [8.958, 0.66, 10.555], [8.014, 2.383, 18.292], [3.094, 9.817, 21.624], [7.278, 2.772, 25.734], [5.773, 4.592, 19.814], [4.331, 4.677, 21.496], [9.371, 0.844, 21.625], [1.78, 6.25, 20.44], [6.309, 6.467, 18.095], [1.158, 6.409, 18.161], [2.028, 6.277, 25.728], [9.52, 8.03, 21.602], [9.719, 2.775, 25.677], [8.19, 3.711, 11.928], [7.28, 6.271, 25.729], [2.021, 9.776, 25.732], [9.673, 8.028, 23.72], [8.424, 8.024, 25.307], [8.566, 5.312, 19.358], [5.837, 9.772, 24.207], [8.388, 6.384, 21.88], [8.425, 1.021, 25.309], [0.381, 6.209, 22.073], [6.95, 4.519, 23.917], [0.575, 2.609, 18.513], [5.698, 8.001, 20.244], [3.171, 1.023, 25.307], [4.423, 1.022, 23.722], [6.952, 1.02, 23.921], [1.656, 9.605, 20.177], [4.424, 8.021, 23.72], [3.171, 8.025, 25.304], [3.174, 4.524, 25.308], [7.07, 2.872, 20.195], [5.216, 2.81, 21.818], [2.385, 4.148, 21.21], [0.588, 6.277, 24.201], [6.97, 9.688, 20.345], [5.629, 6.227, 22.021], [5.838, 6.271, 24.206], [6.951, 8.023, 23.919], [4.423, 4.522, 23.724], [9.675, 1.023, 23.721], [1.297, 9.085, 18.052], [9.72, 6.276, 25.674], [6.988, 6.348, 20.391], [9.194, 2.68, 20.411], [8.742, 10.633, 19.529], [1.701, 8.027, 23.913], [1.702, 1.026, 23.915], [5.607, 9.766, 22.061], [5.836, 2.769, 24.207], [7.162, 7.946, 16.753], [0.585, 9.777, 24.202], [0.35, 9.786, 22.021], [4.412, 0.919, 21.538], [9.715, 9.777, 25.676], [0.588, 2.775, 24.204], [2.026, 2.776, 25.733], [3.035, 10.57, 18.815], [2.942, 7.956, 19.914], [8.301, 9.622, 21.942], [4.732, 1.061, 16.858], [4.462, 9.772, 25.674], [8.424, 4.52, 25.304], [4.468, 2.772, 25.681], [4.47, 6.276, 25.68], [7.273, 9.772, 25.74], [1.702, 4.525, 23.917], [3.128, 6.396, 21.951], [9.48, 4.641, 21.581], [9.674, 4.521, 23.718], [4.227, 8.064, 21.586], [4.582, 10.32, 17.964], [6.199, 7.017, 15.293], [7.302, 1.235, 21.258], [0.466, 7.925, 20.22], [9.554, 1.526, 18.594], [6.565, 2.436, 13.889], [8.168, 8.018, 19.971], [2.798, 1.766, 20.655], [5.398, 0.562, 19.702], [8.938, 7.054, 17.264], [1.272, 2.815, 20.388], [4.756, 5.424, 18.091], [9.865, 5.747, 18.109], [9.877, 4.514, 16.993], [0.329, 2.75, 22.092], [3.59, 6.37, 17.104], [6.304, 9.341, 17.961], [9.894, 0.542, 17.141], [9.134, 0.477, 15.327], [3.755, 8.924, 16.97], [1.5, 7.818, 15.648], [3.537, 5.364, 19.511], [7.553, 4.181, 21.51], [6.77, 0.905, 11.837], [0.473, 0.72, 14.726], [8.293, 3.234, 13.815], [2.201, 7.857, 17.163], [8.039, 4.707, 14.543], [8.674, 0.895, 13.446], [0.381, 4.734, 19.91], [8.108, 9.429, 15.698]]}, "run_times": ["melt and quench of 2 cells with the learned potential PET-MAD, 64 runs (175 atoms): 2,414 to 6,155 s each on 4 vCPUs (AMD EPYC, Intel Xeon).", "r²SCAN relaxation, 128 runs (175 atoms): 132 to 1,248 s each on 16 vCPUs (AMD EPYC, Intel Xeon).", "HSE06 single point, 4 runs (175 atoms): 655 to 1,782 s each on 16 vCPUs (AMD EPYC, Intel Xeon)."]}